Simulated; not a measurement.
{"formula": "TeOF2", "space_group": "Pnna", "property": "Bader charges", "method": {"name": "r²SCAN+rVV10, with Bader's analysis of the density", "program": "our DFT code", "known_error": "In our tests on over 100 crystals, our DFT code's and VASP's mean charges of an element differed by 0.01 e in the median, and by about 0.3 e at most, in perchlorates, where our DFT code's match a calculation with all the electrons."}, "notes": ["A Bader charge is not an oxidation state: in a salt it's usually smaller, and in an alloy it also counts how the atoms share the space.", "Our own script averages the atoms' charges, and gives any maximum of the density on a bond between two like atoms of a non-metal or metalloid to those atoms.", "The values leave out spin–orbit coupling.", "The remaining notes are on the crystal's structure and ground state.", "The gap of a halide in r²SCAN+rVV10 is typically 25 to 35% too narrow, by our tests."], "caution": "The crystal's structure or ground state is in some doubt; see the notes after the results.", "values": {"mean_charges_e": {"Te": 2.65, "O": -1.19, "F": -0.73}, "mean_basin_volumes_Å3": {"Te": 17.1, "O": 14.8, "F": 14.8}}, "structure": {"cell": {"a": 7.319, "b": 4.738, "c": 7.868}, "sites": [["Te", "4c", 0.25, 0, 0.0821], ["O", "4d", 0.1476, 0.25, 0.25], ["F", "8e", -0.0201, 0.2308, 0.9092]], "relaxed_in": "r²SCAN+rVV10", "starting_structure": "a calculated one from the Alexandria database"}, "ground_state": {"method": "r²SCAN+rVV10", "program": "our DFT code", "energy_above_hull_meV_per_atom": 115, "magnetic_order": "none"}, "notes_on_the_results": {"notes": ["The basins leave out 10% of the cell, where the density is under 0.001 electrons per bohr³.", "The remaining notes are on the crystal's structure and ground state.", "The crystal lies 115 meV per atom above another structure of this formula, a measured one (COD 1521091) in space group P2_1."]}, "run_times": {"this_property": ["Our DFT code, r²SCAN+rVV10 single point with Bader charges (16 atoms, 144 k-points): 39 s on 4 vCPUs (Intel Xeon)."]}}